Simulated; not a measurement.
{"formula": "MgPtSc2O6", "space_group": "R-3", "property": "spin–orbit splittings at the band edges", "method": {"name": "r²SCAN with spin–orbit coupling", "program": "dft", "known_error": "In our tests on 11 semiconductors with no atom heavier than tellurium, r²SCAN's split-off energies were typically 5% under the measured ones (in Carrier and Wei, arXiv:cond-mat/0403409), while its gaps are usually too narrow, and its spin splittings have had only one test against measurement (Sakano et al., arXiv:1205.3005)."}, "notes": ["The bands, and so the gap, were made self-consistent with spin–orbit coupling, with no atom moved.", "The crystal has an inversion, which with time reversal keeps every level twofold, so no band's spins are split.", "Coordinates of k are in the reciprocal axes of the conventional cell.", "The remaining notes are on the crystal's structure and ground state.", "In our tests on compounds of Rh, Ir, Pd, Pt or Au with oxygen or a halogen, the gap in r²SCAN was typically 30 to 50% narrower than HSE06's, which may itself be too wide."], "values": {"r²SCAN_gap_without_the_coupling_eV": 2.64, "r²SCAN_gap_with_the_coupling_eV": 2.63, "valence_top_at": "zone-boundary point k = (0, 0.5, 1)", "conduction_bottom_at": "zone-boundary point k = (0, 0, 1.5)", "valence_spin_splitting_meV": 0, "valence_spin_splitting_coefficient_α_eV_Å": 0, "conduction_spin_splitting_meV": 0, "conduction_spin_splitting_coefficient_α_eV_Å": 0}, "structure": {"cell": {"a": 5.329, "c": 13.891}, "sites": [["Mg", "3a", 0, 0, 0], ["Pt", "3b", 0, 0, 0.5], ["Sc", "6c", 0, 0, 0.2925], ["O", "18f", 0.0251, 0.3049, 0.5919]], "relaxed_in": "r²SCAN", "starting_structure": "a calculated one from the Alexandria database"}, "ground_state": {"method": "r²SCAN", "program": "dft", "energy_above_hull_meV_per_atom": 105, "magnetic_order": "none"}, "notes_on_the_results": {"notes": ["Without the coupling, neither edge is a threefold level that lies clear of the other bands, so no split-off energy is given."]}, "run_times": {"this_property": ["r²SCAN+SOC single point with band energies (10 atoms, 98 k-points, with a search for the band edges over many further k-points): 8 s on 16 vCPUs (AMD EPYC)."]}}